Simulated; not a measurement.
{"material": "amorphous Zr₅₆B₂₅Ir₁₄Si₅", "nominal_atomic_percent": {"B": 25.0, "Ir": 14.0, "Si": 5.0, "Zr": 56.0}, "how_its_cells_were_made": "The learned potential PET-MAD-S 1.6 cooled 6 melts of about 100 atoms (starting temperature 4100 to 4400 K) at 110 to 120 K/ps, with its pressure corrected to DFT's, to 45% of their starting temperature, and then to 300 K in a few ps. VASP, in r²SCAN at one k-point, without spin, then relaxed each glass's atoms and volume at 0 K. So fast a quench leaves more disorder than a real glass has, and the composition may really crystallise or unmix.", "cell": "Number 2 of 6. One cell's values scatter about the glass's.", "atoms_in_the_cell": {"B": 26, "Ir": 14, "Si": 5, "Zr": 57}, "structure": {"method": "A learned potential's quench, relaxed in r²SCAN by VASP.", "cubic_cell_side_angstrom": 12.054, "positions_angstrom": {"B": [[2.03, 1.54, 1.01], [11.8, 11.13, 4.46], [4.37, 6.57, 4.58], [9.27, 2.91, 1.18], [3.36, 3.87, 10.65], [10.65, 0.12, 5.22], [11.35, 7.63, 7.05], [9.42, 5.74, 4.61], [3.03, 5.57, 3.93], [10.25, 3.15, 11.86], [0.19, 0.08, 5.77], [11.85, 11.37, 11.62], [5.45, 6.92, 7.83], [3.65, 3.05, 6.39], [7.5, 0.14, 3.91], [2.38, 8.72, 11.25], [9.85, 4.37, 7.38], [0.26, 2.01, 8.5], [6.7, 5.25, 1.34], [10.32, 4.9, 5.86], [6.6, 8.05, 7.41], [2.97, 0.29, 8.88], [2.14, 6.49, 8.85], [1.51, 7.89, 9.83], [7.41, 10.48, 4.24], [1.47, 1.02, 9.14]], "Ir": [[3.64, 10.27, 3.03], [7.4, 5.77, 3.3], [1.82, 3.7, 12.05], [7.56, 9.26, 5.97], [3.52, 10.7, 7.59], [6.72, 2.48, 10.38], [9.62, 7.11, 11.45], [10.83, 7.46, 1.96], [9.59, 5.63, 9.24], [0.46, 7.88, 11.81], [10.29, 11.2, 10.23], [11.19, 4.05, 4.08], [2.64, 8.28, 1.35], [5.68, 6.5, 11.66]], "Si": [[5.39, 3.97, 6.84], [11.56, 11.97, 1.53], [4.18, 11.11, 9.99], [9.02, 10.16, 8.14], [3.36, 1.89, 4.61]], "Zr": [[11.0, 2.39, 6.31], [7.08, 2.79, 2.06], [9.26, 0.83, 0.14], [9.55, 1.72, 3.43], [6.06, 1.82, 5.15], [2.1, 3.63, 8.73], [4.99, 5.0, 9.36], [7.67, 7.61, 1.01], [2.04, 11.06, 0.6], [0.96, 0.99, 3.59], [2.8, 6.19, 11.25], [3.35, 5.88, 6.71], [9.66, 10.89, 3.29], [3.97, 8.21, 9.26], [1.47, 8.42, 7.39], [9.67, 5.08, 2.11], [2.04, 1.14, 6.84], [4.47, 6.34, 2.09], [7.27, 7.17, 9.6], [5.08, 1.51, 8.26], [2.07, 10.69, 5.22], [8.22, 4.45, 11.48], [4.56, 8.64, 6.19], [4.85, 9.1, 0.09], [9.16, 6.85, 6.88], [0.26, 1.55, 11.06], [4.93, 4.16, 4.19], [2.49, 7.88, 4.13], [11.79, 2.88, 1.66], [4.21, 0.71, 2.3], [11.7, 5.22, 11.26], [1.38, 10.54, 9.83], [8.41, 0.07, 6.11], [7.99, 9.95, 10.85], [2.83, 3.47, 2.34], [1.07, 6.04, 2.04], [6.91, 10.99, 1.9], [6.27, 10.41, 8.25], [7.62, 3.85, 8.28], [11.62, 6.78, 4.79], [12.04, 5.49, 7.71], [10.5, 9.56, 0.41], [6.04, 0.28, 11.57], [8.18, 0.62, 9.15], [10.71, 9.61, 5.99], [8.94, 8.01, 3.81], [5.27, 11.31, 5.12], [0.38, 9.48, 2.85], [8.23, 3.79, 5.26], [11.32, 11.91, 7.98], [10.96, 8.4, 9.35], [5.81, 8.68, 3.47], [10.26, 2.95, 9.36], [1.61, 3.99, 5.09], [6.47, 6.29, 5.74], [3.32, 1.47, 10.96], [5.08, 3.78, 0.19]]}}, "density": {"method": "The volume that VASP's r²SCAN gave after the learned potential's quench.", "known_error": "Against 31 measured amorphous metals it was 3% high on average, and its root-mean-square error in a change was 9%.", "g_per_cm3": 7.88}, "resistivity": {"method": "Calculated by the Kubo–Greenwood formula, in r²SCAN without spin, by our plane-wave PAW DFT code, at 500 eV on a shifted 3×3×3 mesh. The formula's delta function is broadened to a half-width of 0.1 eV at 1/e of its height. The conductivity is averaged over the axes. The structure is VASP's relaxed one, with no thermal motion, so the temperature enters only by the Fermi function. Spin–orbit coupling, localisation beyond the cell, and a real sample's impurities, voids and surfaces are left out.", "known_error": "It narrowly missed our bar on 93 measured amorphous metals with under 40% of Mn, Fe and Co. It was about 10% low on average, and the root-mean-square error of the logarithm was 26% (32% among films), against 53% for one constant. By a split made afterwards, the 71 that are based on transition metals give 21% against 28%, with 83% of clearly different pairs in the right order, where our bar is 85%. All ten that measure over 300 µΩ cm came out at 0.4 to 0.7 of that. Only one of the 93 held nitrogen, and none was a boride or phosphide of an early transition metal.", "at_300_k_microohm_cm": 186.0, "at_other_broadenings_microohm_cm": {"0.05 eV": 186.0, "0.2 eV": 186.0, "0.4 eV": 182.0}, "notes_on_the_results": {"cautions": ["Among the checked alloys that were calculated at 100 to 200 µΩ cm, one constant did as well as this method (22%), so a small difference from another such alloy may not be real."]}}, "density_of_states": {"method": "Our sums over the same levels, in r²SCAN without spin, by our plane-wave PAW DFT code, each broadened by exp(−x²/s²) with s = 0.15 eV, and counting both spins.", "known_error": "It wasn't checked against measurements. A measured Sommerfeld coefficient is larger than the bare one, by the electrons' coupling to vibrations and spins.", "at_the_fermi_level_per_ev_and_atom": 0.68}, "run_times": ["r²SCAN ground state and Kubo–Greenwood sums in our DFT code (102 atoms): 207 s on 16 vCPUs (AMD EPYC)."]}